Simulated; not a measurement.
{"formula": "VInSn4", "space_group": "P4/mcc", "property": "plasma frequency and Fermi velocity", "method": {"name": "r²SCAN", "program": "The DFT code and BoltzTraP2 26.3.1", "known_error": "In our tests on 28 metals, its plasma frequencies missed the measured ones by 13% in the median and were mostly too high, most of all in the magnets Fe and FeSn, at 1.7 and 2.6 times the measured."}, "notes": ["BoltzTraP2 interpolated the bands from 1210 irreducible k-points. The sums over the Fermi surface are at 300 K, without spin–orbit coupling. The plasma frequency is Drude's, unscreened. All electrons are taken to have one mean free path λ, which isn't calculated. Correlations that make electrons heavier are left out.", "These are the figures of the magnetic order that is given, and can change much with that order.", "The remaining notes are on the crystal's structure and ground state.", "r²SCAN puts grey tin, the reference for Sn, about 0.1 eV per atom too far below white tin, the metal (against the real difference in Mehl et al., arXiv:2010.07168). So a metal's formation energy can be about 0.1 eV too high for each Sn atom, as our fit to measured intermetallics also finds, with a wide scatter. That changes its energy above the hull only where elemental Sn is a competing phase.", "r²SCAN can give a metal moments that are too large, or that the real one lacks, and can choose the wrong order."], "structure": {"cell": {"a": 7.062, "c": 5.849}, "sites": [["V", "2a", 0, 0, 0.25], ["In", "2c", 0.5, 0.5, 0.25], ["Sn", "8m", 0.1137, 0.3232, 0]], "relaxed_in": "r²SCAN", "starting_structure": "a calculated one from the Alexandria database"}, "values": {"plasma_frequency_eV": 2.96, "rms_fermi_velocity_1e5_m_per_s": 4.4, "resistivity_times_mean_free_path_1e-16_ohm_m2": 27.4, "lowest_plasma_frequency_eV": 2.82, "highest_plasma_frequency_eV": 3.22, "resistivity_times_mean_free_path_along_best_axis_1e-16_ohm_m2": 23.1, "resistivity_times_mean_free_path_along_worst_axis_1e-16_ohm_m2": 30.2}, "ground_state": {"method": "r²SCAN", "program": "dft", "energy_above_hull_meV_per_atom": 114, "magnetic_order": "antiferromagnetic"}, "notes_on_the_results": {"notes": ["The plasma frequency is 2.82 eV in the ab plane and 3.22 along c, with a root mean square of 2.96. On their own k-mesh, these sums have 0.42 states per eV and atom at the Fermi level.", "The resistivity times λ is 30.2 × 10⁻¹⁶ Ω m² in the ab plane and 23.1 along c, with a harmonic mean of 27.4."]}, "run_times": {"this_property": ["r²SCAN single point with band energies, 10 runs (12 atoms, 300 k-points, spin-polarised): from 21 s (bands at 36 k-points) to 1.7 min (bands at 320 k-points) on 16 vCPUs (AMD EPYC), summing to 11 min.", "BoltzTraP2, band interpolation and Boltzmann transport, 5 runs (12 atoms): from 3 s (12 bands, 36 irreducible k-points) to 14 s (14 bands, 1,210 irreducible k-points) on 4 vCPUs (Intel Xeon), summing to 34 s.", "Together these used 3.1 vCPU-hours."]}}